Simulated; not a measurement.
{"property": "adsorption energy", "adsorbate": "CH4", "adsorbate_name": "methane", "adsorbate_formula": "CH4", "surface": "bare tetragonal W₂N(001), of the β-Mo₂N type", "series": ["Adsorption of the hydrides of C, N, O and F on bare tetragonal W₂N(001), of the β-Mo₂N type, changing the element", "Adsorption of CH4 on the bare (100) faces of cubic nitrides and carbides, changing the compound"], "definition": "The energy of the slab with one adsorbate, less those of the relaxed clean slab and the free adsorbate, so that a negative one means binding. It has no zero-point, thermal or spin–orbit term.", "method": "Plane-wave PAW DFT, with a dipole correction and Gaussian smearing of 0.2 eV, extrapolated to none. r²SCAN+rVV10 relaxed the slabs at a cutoff of 570 eV with a shifted 2×2 mesh, and their energies are single points with a Γ-centred 3×3 mesh. rev-vdW-DF2 and vdW-DF2 each relaxed the lowest structure and its references again, with no search of its own (so a looser form may be lower in it) and with the slab scaled to its own lattice, at 510 eV (570 for vdW-DF2). The free adsorbate is in a box, at Γ with 0.01 eV of smearing. The DFT code's cutoffs are the middle of a smooth edge, and its single points have its search for lower electronic states. The slab's runs have no spin.", "slab": "The slab was cut from the bulk crystal, with 4 atomic layers. The lowest 2 are held at the bulk's places. The best arrangements from annealing with the learned potential PET-MAD-S were at most 0.01 eV lower in DFT. Its cell has 64 W and 32 N, and one adsorbate on one side, which is 0.68 per nm².", "search": "The learned potential PET-MAD with D3 and another learned potential proposed poses from 208 starts and 48 further moves. DFT took a few steps in 10 trials, and went on to relax 4. The search was for the whole molecule, and didn't look for its reactions, whose products may lie much lower. Starts were put in contact, so a barrier may lie between the gas and a structure here.", "known_errors": "Against 5 measured energies of small molecules on RuO₂, IrO₂ and TiN, r²SCAN+rVV10 failed our check. It missed them by 0.47 eV on average (41% of their mean), mostly binding too strongly. The other methods' errors in the energies were 31% in rev-vdW-DF2, 17% in vdW-DF2 and 36% in RPBE. Against the RPA on its own structures, on Cu, Ru, Mo and TiN, r²SCAN+rVV10 bound molecules more strongly by 0.42 eV on average (44%, in 38 cases), and atoms and radicals by 0.45 eV (12%, in 17). rev-vdW-DF2 did so by 21% and 13%. In 70 random cases, two searches that were at least as thorough as this one differed by over 0.05 eV in five (by up to 1.2 eV, or about 50%), and in a sixth only one of them found a minimum with the molecule whole. So a lower structure is missed in a few per cent or more. In 25 cases, 1.3 to 2 times the area moved the energy by 0.02 eV on average (1%), and 0.19 at most. On ten metallic faces two more held layers moved CO's and O's energies by 0.06 eV on average (2%), and by 0.13 at most.", "notes": ["This ordered crystal is a model of the cubic phase, whose N atoms are disordered.", "The energies here count from a higher, metastable form."], "adsorption_energy_eV": {"r²SCAN+rVV10": -0.28, "rev-vdW-DF2": -0.19, "vdW-DF2": -0.14}, "agreement": "The 3 functionals agree on the sign. They span 0.14 eV, or 50% of r²SCAN+rVV10's value.", "in_r²SCAN+rVV10": {"geometry": {"about": "A bond here is a distance within 0.4 Å of the sum of two covalent radii, or 0.3 Å with H, and a partial one within about 0.7 Å.", "binding": "Its H is near enough to the surface's W for a long or partial bond.", "bonds_to_the_surface": {"adsorbate H (which had bonds to 1 C) to surface W (which had 3 N among its neighbours)": {"ang": [2.41], "bond_index_ICOBI": [0.03]}}, "height_of_its_lowest_C_over_the_outermost_N_and_W_ang": 2.78, "its_most_changed_bonds_free_and_adsorbed_ang": {"C–H": [[1.088, 1.099], [1.088, 1.094], [1.087, 1.088], [1.087, 1.088]]}, "largest_move_in_the_slab_but_for_H_ang": {"N": 0.04}, "shortest_distance_to_its_periodic_images_ang": 10.83}, "parts_of_the_energy_eV": {"straining_the_slab": 0.02, "straining_the_adsorbate": 0.02, "joining_the_two_in_those_shapes": -0.32}, "rVV10's_term_within_the_whole_eV": -0.16, "bader_charges_e": {"net_on_the_adsorbate's_atoms": -0.02, "at_its_closest_bonds_before_and_after": {"adsorbate H (which had bonds to 1 C)": [0.0, -0.02], "surface W (which had 3 N among its neighbours)": [1.0, 1.05]}}, "dipole_of_the_free_adsorbate_debye": 0.0, "work_function_clean_and_covered_eV": [3.88, 3.66], "d_band_centre_of_the_clean_site_from_the_fermi_level_eV": {"W": -0.34}, "vibrations": {"about": "Harmonic and unscaled. The slab is fixed. Modes against the surface are rough, and those under 100 cm⁻¹ aren't listed.", "free_per_cm": [3151, 3149, 3149, 3031, 1561, 1561, 1326, 1325, 1325], "adsorbed_per_cm": [3156, 3108, 3058, 2953, 1566, 1514, 1346, 1330, 1219, 204, 168, 136], "change_of_zero_point_energy_on_adsorption_eV": 0.02}, "structure": {"about": "In Å, from the slab's nearest atom, with z along the outward normal.", "cell_ang": [[12.103, 0.0, 0.0], [0.0, 12.103, 0.0], [0.0, 0.0, 23.0]], "adsorbate": ["C 0.03 0.03 2.90", "H -0.65 0.62 3.50", "H 0.68 0.70 2.34", "H -0.58 -0.62 2.25", "H 0.65 -0.62 3.51"], "nearest_atoms_of_the_slab": ["W 0.00 0.00 0.00", "N -1.53 -1.53 0.22", "N 1.53 1.53 0.22", "W -0.01 -3.03 -0.12", "W 0.01 3.03 -0.12", "W -3.03 -0.01 -0.12", "W 3.03 0.01 -0.12", "W 3.05 3.05 -0.02", "W -3.05 -3.05 -0.02", "N 0.00 0.00 -2.04"]}}, "as_the_other_functionals_relaxed_it": {"rev-vdW-DF2": {"lattice_longer_by_percent": 0.4, "distance_from_its_H_to_W_ang": 2.35}, "vdW-DF2": {"lattice_longer_by_percent": 2.9, "binding": "No atom of it is within bonding distance of the surface, and it has no ordinary hydrogen bond.", "distance_from_its_H_to_W_ang": 2.75, "note": "Relaxed again without the adsorbate, its slab ended 0.08 eV below its first form in this functional, and its energies count from that lower one."}}, "orbital_levels_from_the_vacuum_eV": {"about": "An empty level within 1.2 eV of the vacuum is left out.", "r²SCAN+rVV10": {"free_adsorbate": {"highest_filled": -9.78}}}, "runs_below": "They are those on the slab with its adsorbate, and any that ran out of memory. The references' had like inputs, and are left out with their warnings. The first steps were stopped after six on purpose, which the DFT code can call a failure.", "run_times": ["relaxations with a learned potential, and not DFT (101 atoms): 9 s on one shared H100.", "search for poses with the learned potential PET-MAD-S 1.6.0 and D3 (101 atoms): 1,260 s on 16 vCPUs (AMD EPYC).", "r²SCAN+rVV10 first steps from several poses in the DFT code, 3 runs (101 atoms): 752 to 1,026 s each on 8 vCPUs (AMD EPYC, Intel Xeon).", "r²SCAN+rVV10 relaxation, 3 runs (101 atoms): 108 to 2,059 s each on 8 vCPUs (AMD EPYC, Intel Xeon).", "r²SCAN+rVV10 forces at displaced structures, for vibrations, in the DFT code (101 atoms): 3,281 s on 8 vCPUs (Intel Xeon).", "r²SCAN+rVV10 single point, 2 runs (101 atoms): 380 to 535 s each on 16 vCPUs (AMD EPYC, Intel Xeon).", "rev-vdW-DF2 relaxation (101 atoms): 485 s on 8 vCPUs (Intel Xeon).", "rev-vdW-DF2 single point (101 atoms): 152 s on 16 vCPUs (Intel Xeon).", "vdW-DF2 relaxation (101 atoms): 762 s on 8 vCPUs (AMD EPYC).", "vdW-DF2 single point (101 atoms): 139 s on 16 vCPUs (Intel Xeon)."]}